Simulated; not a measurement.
{"formula": "La2Ni4CuP3", "space_group": "P-4m2", "property": "optical response and colour of a metal", "method": {"name": "r²SCAN", "program": "dft", "known_error": "In our tests on 21 metals, its reflectance near 633 nm missed the measured one by 4 percentage points in the median, but by 19 to 28 in copper, TiN and AuAl₂, and in an earlier test by 38 in VN."}, "notes": ["The spectrum is that of independent particles, without local fields or spin–orbit coupling. The free electrons' damping isn't calculated, but taken as 0.1 eV. The transitions between bands are smeared by 0.1 eV, and their lifetimes, which would smooth peaks and dips, are left out.", "A reflectance is a flat surface's at normal incidence, and the colour is that of its mirror reflection in daylight. They and ε are means over polarisations. The film is free-standing and has that mean ε, and the sunlight is AM1.5G. The sphere is far smaller than the wavelength, and a value for a range is a mean over photon energy.", "r²SCAN misplaces the f levels of La, so the transitions from or to them are unreliable.", "The lowest plasmon is taken as the first energy at which ε₁ rises through zero with an ε₂ under 2, or under 5 if that zero is sharp. The strongest peak of energy loss can lie far higher. Over 8 eV ε₁ often grazes zero, so the plasmon can be many eV wide, and another zero could have counted. Its energy hasn't been tested against measurement."], "structure": {"cell": {"a": 4.057, "c": 9.333}, "sites": [["La", "2g", 0, 0.5, 0.2481], ["Ni", "1a", 0, 0, 0], ["Ni", "1b", 0.5, 0.5, 0], ["Ni", "2g", 0, 0.5, 0.6226], ["Cu", "1c", 0.5, 0.5, 0.5], ["P", "1d", 0, 0, 0.5], ["P", "2g", 0, 0.5, 0.8726]], "relaxed_in": "r²SCAN", "starting_structure": "a calculated one from the Alexandria database"}, "values": {"unscreened_plasma_energy_of_free_electrons_eV": 3.2, "least_unscreened_plasma_energy_over_polarisations_eV": 1.75, "polarisation_of_plasmon_and_onset": "across c", "lowest_plasmon_eV": 15.35, "interband_onset_eV": null, "reflectance_percent": {"450 nm": 43, "550 nm": 44, "633 nm": 47, "650 nm": 47}, "permittivity_at_633_nm": {"ε1": 2.7, "ε2": 15}, "interband_ε2": {"0.5 eV": 62, "0.75 eV": 33, "1 eV": 21, "1.25 eV": 20, "1.5 eV": 20, "2 eV": 15, "3 eV": 11, "5 eV": 8.9}, "colour_CIELAB": {"L*": 73, "a*": 2, "b*": 1, "C*": 2}, "sunlight_absorbed_by_an_opaque_piece_percent": 49, "daylight_through_a_10_nm_film_percent": 31, "width_of_hyperbolic_range_eV": 0.0, "absorption_of_a_small_sphere_in_water_um2_per_um3": {"400 to 700 nm": 17, "700 to 1350 nm": 6.8}, "mean_interband_ε2_from_800_to_2500_nm": 28}, "ground_state": {"method": "r²SCAN", "program": "dft", "energy_above_hull_meV_per_atom": 51, "magnetic_order": "none"}, "notes_on_the_results": {"notes": ["The free electrons' plasma energy is 3.20 eV (3.7 across c and 1.7 along c). The plasmon is given for light polarised across c, where the crystal conducts best. That polarisation's ε₁ first rises through zero at 1.08 eV, but with an ε₂ of 18 that is too damped to count as a plasmon. The lowest zero that is sharp, or has little loss, is the plasmon at 15.35 eV.", "Up to 8 eV, the mean ε₂ of the transitions between bands has a local peak of 9.2 at 6.6 eV. For light polarised across c, the ε₂ of the transitions between bands is already over 1 at 0.3 eV, the lowest energy that is looked at, so no onset is given. A clear window, in which it stays under 1 just above the plasmon, is looked for only where the plasmon lies under 5 eV.", "At 633 nm, depending on the polarisation, it reflects 48% across c and 45% along c, a contrast of 3 points.", "The absorption of a small sphere of it in water has no strong, clear peak between 0.5 and 5 eV, but rises to 48 μm² per μm³ by 5 eV. The sphere's plasmon needs ε₁ near −3.5 and a small ε₂.", "From 1.08 eV to 1.91 eV, ε₁ is negative for one polarisation and positive for another, and that is the widest of several such stretches. But to count as hyperbolic it has to be larger in size than ε₂ in both, and no such range is 0.05 eV wide. Within that stretch it comes nearest at 1.72 eV, where ε is 4.8 + 17i across c and −4.1 + 14i along c."]}, "run_times": {"this_property": ["r²SCAN single point with independent-particle optics (10 atoms, 384 k-points, 192-point k-mesh for the optics, 157 bands, k·p interpolation between the k-points): 1.9 min on 4 vCPUs (AMD EPYC)."]}}